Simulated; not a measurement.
{"formula": "NaAl11O17", "space_group": "P6_3/mmc", "property": "relaxed structure and ground state", "method": {"name": "r²SCAN", "program": "dft", "in_general": "The crystal is relaxed with density functional theory in a plane-wave PAW code, using r²SCAN, a meta-GGA functional, with spin. DFT starts from a learned potential's guess (PET-MAD or PET-OMat) where that lies near the starting structure, and from the starting structure too where the guess goes far. A few collinear magnetic orders are tried wherever a moment survives, and the relaxation keeps the starting symmetry unless such an order lowers it. All this is at 0 K, for perfectly ordered crystals, without zero-point energy, spin–orbit coupling, a Hubbard U or long-range dispersion forces.", "caveats": ["Real β-alumina has extra Na and O, disordered in its conducting planes. This is the ideal NaAl₁₁O₁₇."]}, "structure": {"cell": {"a": 5.595, "c": 22.583}, "sites": [["Na", "2c", "1/3", "2/3", 0.25], ["Al", "2a", 0, 0, 0], ["Al", "4f", "1/3", "2/3", 0.5248], ["Al", "4f", "1/3", "2/3", 0.6755], ["Al", "12k", 0.1675, 0.335, 0.1067], ["O", "2d", "1/3", "2/3", 0.75], ["O", "4e", 0, 0, 0.1413], ["O", "4f", "1/3", "2/3", 0.0554], ["O", "12k", 0.1571, 0.3142, 0.5498], ["O", "12k", 0.4968, 0.9936, 0.1459]], "relaxed_in": "r²SCAN", "starting_structure": "a calculated one from the Materials Project", "before_relaxation": {"space_group": "P6_3/mmc", "cell": {"a": 5.591, "c": 22.546}, "sites": [["Na", "2c", "1/3", "2/3", 0.25], ["Al", "2a", 0, 0, 0], ["Al", "4f", "1/3", "2/3", 0.525], ["Al", "4f", "1/3", "2/3", 0.6754], ["Al", "12k", 0.1675, 0.335, 0.1068], ["O", "2d", "1/3", "2/3", 0.75], ["O", "4e", 0, 0, 0.1415], ["O", "4f", "1/3", "2/3", 0.0554], ["O", "12k", 0.1571, 0.3142, 0.5499], ["O", "12k", 0.4968, 0.9936, 0.1459]]}}, "values": {"volume_Å3_per_atom": 10.56, "density_g_per_cm3": 3.21, "formation_energy_eV_per_atom": -3.225, "cohesive_energy_eV_per_atom": 6.29, "band_gap_eV": 5.44, "least_direct_gap_eV": 5.44, "magnetic_order": "none"}, "notes_on_the_results": {"notes": ["Relaxed NaAl₁₁O₁₇: space group P6_3/mmc, 58 atoms in the primitive cell, 10.56 Å³ per atom, 3.21 g/cm³", "Neighbours: Na has 9 O (6 at 2.83 and 3 at 3.23 Å). Al1 and Al4 have 6 O at 1.80 to 2.03 Å [AlO₆ octahedron, uneven bonds, angles 81 to 101°]. Al2 has 4 O (3 at 1.80 and 1 at 1.81 Å) [AlO₄ tetrahedron]. Al3 has 4 O (1 at 1.68 and 3 at 1.78 Å) [AlO₄ tetrahedron]. O1 has 2 Al at 1.68 Å (180° apart) and 3 Na at 3.23 Å. O2 has 3 Al at 1.80 Å. O3 and O4 have 4 Al at 1.80 to 2.03 Å. O5 has 3 Al (1 at 1.78 and 2 at 1.82 Å) and 1 Na at 2.83 Å. The shortest Al–Al distance is 2.78 Å and Na–Al 3.61 Å.", "Formation energy: −3.225 eV per atom, from bcc Na (space group Im-3m), fcc Al (space group Fm-3m) and O₂ molecules.", "Magnetism: no moments survive from a start with parallel spins.", "Band gap (r²SCAN): 5.44 eV, direct, at Γ."]}, "run_times": {"this_calculation": ["The learned potential PET-MAD, first guess at the structure, which DFT may not use (58 atoms): 25 s on 4 vCPUs (AMD EPYC).", "r²SCAN single point (58 atoms, 16 k-points, spin-polarised): 6 s on 16 vCPUs (AMD EPYC).", "r²SCAN relaxation, 2 runs (58 atoms): 11 s (16 k-points, 6 steps) and 17 s (98 k-points, 2 steps) on 16 vCPUs (Intel Xeon).", "r²SCAN single point with band energies (58 atoms, 16 k-points, bands at 24 k-points): 11 s on 16 vCPUs (AMD EPYC).", "r²SCAN single point with band energies (58 atoms, 16 k-points, bands at 3 k-points): 12 s on 4 vCPUs (AMD EPYC).", "Together these used 14 vCPU-minutes."]}}